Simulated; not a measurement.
{"film": "amorphous In–Ti oxide (In:Ti = 5:1)", "defect": "an oxygen vacancy", "series": "Oxygen vacancies in amorphous In–Ti oxide (In:Ti = 5:1), from site to site", "method": "Plane-wave PAW DFT in our DFT code, at the one k-point (¼, ¼, ¼) and at the film's own fixed lattice. r²SCAN found the structures, with the middle of a smooth cutoff at 330 eV in the searches and then at 540 eV. HSE06, DD-PBE0 and HISS are single points at those structures, at 510 eV. DD-PBE0 has 1/ε∞ = 0.24 of exact exchange, by the film's calculated ε∞, and HISS is a double range-separated hybrid. An even number of electrons was relaxed without spin, and then tested for a lower magnetic state in r²SCAN, but in the hybrids' single points only at saddles with a narrow gap, and where Ti has about a fifth or more of r²SCAN's highest filled level. \"HSE06, relaxed\" is no single point, but has each structure converged again in HSE06. At each charge DFT relaxed starting structures about the site, and for a full shell that stayed there a learned potential proposed more. The lowest form at the site was taken, which needn't be the lowest in the cell. Where hops were searched, it then settled, step by step, into any lower minimum that it reaches with its electrons kept, either over less than 0.2 eV or, if that minimum is no hop away, by a way no higher than its lowest hop. Values are for the settled form unless they say otherwise. No search was made for single electrons on one or two Ti ions, which r²SCAN may not hold. A vacancy lies at that O site of the perfect film which is left over when all O are matched to those by the least movement, so it can move while trapped electrons stay on some of the same metals. An ionised one often settles at another site, and its main level then includes that move. Annealing, which wasn't done, would let an ionised one find lower sites and the glass close up further about it, and so raise its levels. Where no other start held two electrons, some moved metals or an O by 1 to 3 Å to make room for them, and how fast such a form arises is unknown. A formation energy has the Fermi level at the conduction edge, counts O from ½O₂ and H from ½H₂ at rest, and has Kumagai and Oba's correction for a charge's images. A level (q/q′) is the Fermi level at which those charges tie. Levels are counted from the same method's conduction edge in the perfect cell, with its atoms at rest, so a negative one is in the gap and a positive one in the band. That edge is at Γ, from a 2×2×2 mesh. Electrons that spread over more than a quarter of the atoms are the band's, and give no value. Atoms' shares and charges, lengths and harmonic wavenumbers are r²SCAN's. A free energy adds the ideal gas and three modes for each atom that comes or goes, and no other change in the film's vibrations or edges. To see whether the glass itself had relaxed, each full shell's form was undone, with any missing O put back in the best of up to 25 holes. A form one hop away wasn't, and may include such a gain. It's the end of one of the lowest few hops, and others may end lower. A metal counts as bonded to O and to H within 2.65 and 2.45 Å for In and 2.55 and 2.3 Å for Ti. A bond to O is broken or made if it passes that by 0.15 Å on both sides. Coordinates are in Å from the O, the vacant site, the H or the middle of two H.", "film's_making": "The film is modelled by 6 cubic and periodic cells of 155 atoms, with no surface and no hydrogen of their own. They're fully oxidised (In at +3, Ti at +4), so no cation dopes them, and they have no carriers. A learned potential cooled each from a melt, at 30 K/ps from 1,900 to 700 K, at no pressure. Its cations began mixed at random, and cells so small can't show whether they would separate. 1 more of this film's cells was dropped for beginning to crystallise. r²SCAN relaxed the cells to zero pressure, though a cube keeps a shear stress, mostly of 1 to 2 GPa, and aged them: it put a vacancy (neutral, and +2) or a proton at each O, or a hydride beside each metal atom, relaxed, undid that and relaxed again, and kept forms that were over 0.04 eV lower with no O–O or metal–metal bond. A wider search can still find lower ones. A sputtered or ALD film isn't made so, and its structure may differ.", "known_errors": "A random sample of defects was repeated, across some tens of amorphous oxides of In or Sn with various other cations. At the same structures, 34 r²SCAN levels differed in VASP by 0.03 eV, and 70 formation energies by 0.05 (root mean squares; 2 and 4% of the gap). From each method's conduction edge, 136 levels lay on average 0.53 eV higher in r²SCAN than in the RPA with G₀W₀'s edge, and 0.38 higher in HSE06 (20 and 14% of G₀W₀'s gap). DD-PBE0's and HISS's differed from the RPA's by 2 and 4% of it (root mean squares), though their gaps are 19 and 23% wider. None of those was a one-electron level, or that of a hydroxyl's own search. The following tests are of the same methods in amorphous In–Ga–Zn oxides, and not in this film. At 34 sites r²SCAN's search was repeated with twice the effort and another seed. Of their 60 forms, 49 kept their energy within 0.05 eV. Seven came out lower, by up to 0.4 eV (about 30% of r²SCAN's gap), and four higher, by up to 0.75. Forms in five compositions were relaxed again in cells eight times as large, in r²SCAN at the lower cutoff and with no new search. Some bare vacancies then gave their electrons to the band, and fell by 0.4 to 1.5 eV (30% of r²SCAN's gap or more), so the small cell can hold forms that a film wouldn't. They were all three neutral ones whose filled level lay within 0.3 eV of the conduction edge, three of 13 from there to 0.7, and seven of nine at +1 within 0.6, but none of 13 deeper forms. With electrons kept at the defect, 39 levels moved by 0.05 eV (root mean square; 4% of that gap), and 81 formation energies by 0.06, but 20 others, in which more than five atoms move over 0.5 Å, by 0.18 (15%). Where the ionised vacancy barely stays at its site, how far it settles depends on the search. ", "lab_check": "Nothing that this method gives for defects in this film has been checked against measurements. Against six measured amorphous oxides with Sn or Mg, HSE06's gaps were on average 31% too narrow, and HISS's and DD-PBE0's 12 and 15% off (root mean squares). What follows is of the same method in oxides of In, Ga and Zn alone. We found no measured thermodynamic level or formation energy of this defect in an amorphous film, so those and their trends with composition are unchecked. In crystalline ZnO, each method makes the vacancy deep, with no stable +1 charge, as is observed. Its filled level's depth there was 32% (1.0 eV) less than its absorption peak's energy in HSE06, which misses our bar of 0.8 eV, and 9 to 11% less in DD-PBE0 and HISS. With no bar set, 53 neutral vacancies' filled levels in amorphous InGaZnO₄ were compared with the mean optical depths of states in two sorts of transistor, which were put down to vacancies only by comparison with DFT. On average HSE06's were 17 and 31% too shallow, DD-PBE0's 36 and 13% too deep, and HISS's within 15%. HSE06's gap of amorphous InGaZnO₄ is 21% under measured ones, and DD-PBE0's and HISS's are 8 to 9% over.", "cell": {"atoms": "In50 Ti10 O95", "side_Å": 12.64, "film's_density_g/cm³": 6.37}, "site": "cell 1, site 86 (In4), an O that was chosen at random, apart from its cell's others, but its defect then led to a lower form of the cell, in which it needn't be a typical one", "that_O_in_the_perfect_film": {"its_metals_(and_how_many_O_each_has)": "In at 2.15 Å (5 O), In at 2.19 Å (6 O), In at 2.26 Å (6 O), In at 2.32 Å (6 O)", "Bader_charge_e": -1.27, "electron's_potential_energy_over_the_mean_at_O_eV": -0.09, "atoms_within_3.5_Å_xyz": "O 0.00 0.00 0.00; In -0.95 0.85 -1.72; In 1.86 0.73 0.89; In -1.07 0.39 1.95; In 0.78 -1.78 -1.27; O 0.07 2.54 -0.83; O 2.08 -1.62 0.50; O 0.97 -0.17 2.66; O -0.41 -2.93 0.12; O -2.86 -0.91 -0.40; O -1.10 -1.15 -2.65; In 0.67 -2.29 2.01; O -0.25 2.47 1.93; O 1.91 -0.34 -2.63; O -1.43 -1.76 2.42"}, "cell's_gap_eV": {"r²SCAN": 1.62, "HSE06": 2.58, "DD-PBE0": 3.19, "HISS": 3.5, "HSE06, relaxed": 2.64}, "calculated_static_permittivity_in_the_correction": 18.1, "charges": [{"charge": "+2", "starting_structures": "23, of which 23 went to another place or bonding", "has_settled_at_another_O_site": {"its_metals_(and_how_many_O_each_has)": "Ti at 1.80 Å (6 O), In at 2.14 Å (6 O), In at 2.17 Å (5 O)", "Bader_charge_e": -1.19, "electron's_potential_energy_over_the_mean_at_O_eV": 0.41}, "from_the_chosen_site_Å": 2.67, "film's_change": {"furthest_move": "O by 2.39 Å", "move_over_0.5_Å": "1 O", "bonds_broken": "2 In–O and 1 Ti–O", "bonds_made": "3 In–O"}, "atoms_within_3.5_Å_xyz": "O 1.07 1.83 -0.10; Ti 0.18 1.48 1.55; In 0.60 0.94 -1.90; O -0.05 -2.22 0.80; In -1.22 -1.88 -0.90; O -1.51 1.79 1.04; O -0.23 -0.88 -2.45; O 2.10 0.31 1.64; O -2.65 -0.47 -0.45; O -0.34 0.06 2.83; O 2.62 -0.14 -1.46; O -1.24 1.92 -2.12; In 1.85 -1.83 1.74; In -2.90 1.58 -0.82", "formation_energy_eV": {"r²SCAN": 2.15, "HSE06": 2.18, "DD-PBE0": 2.76, "HISS": 3.16}, "of_which_the_images'_correction_in_r²SCAN_eV": 0.29, "a_lower_form_one_hop_away": {"hop": "the vacancy moves", "barrier_in_r²SCAN_eV": 1.75, "formation_energy_eV": {"r²SCAN": 1.96, "HSE06": 2.0, "DD-PBE0": 2.58, "HISS": 2.98, "HSE06, relaxed": 2.07}}}, {"charge": "+1", "starting_structures": "3, of which 3 gave electrons to the conduction band", "no_form": "r²SCAN found none here, and the hybrids weren't tried."}, {"charge": "0", "starting_structures": "40, of which 32 gave electrons to the conduction band", "trapped_electrons": {"of_the_highest_filled_level": "In with 5 O has 16% (and gains 0.50 e), In with 5 O has 9% (and gains 0.28 e), In with 4 O has 7% (and gains 0.22 e)", "closest_of_those_metals": "In–In at 3.06 Å, against 3.13 in the perfect film"}, "film's_change": {"furthest_move": "O by 0.32 Å"}, "atoms_within_3.5_Å_xyz": "In -1.00 0.78 -1.61; In 1.80 0.79 0.88; In -1.05 0.48 1.94; O 0.20 2.29 -0.68; In 0.79 -1.91 -1.43; O 1.95 -1.55 0.40; O -0.43 -2.88 0.10; O -2.76 -0.85 -0.41; O -1.02 -1.20 -2.57; O 1.16 -0.21 2.78; In 0.65 -2.26 2.00; O -0.26 2.59 2.03; O -1.41 -1.74 2.47; O 1.95 -0.39 -2.70", "trapped_electrons'_Kohn–Sham_level_eV": {"r²SCAN": -0.43, "HSE06": -0.79, "DD-PBE0": -1.38, "HISS": -1.1}, "formation_energy_eV": {"r²SCAN": 3.86, "HSE06": 3.66, "DD-PBE0": 3.67, "HISS": 4.29}}], "level_(+2/0)_from_the_conduction_edge_eV": {"r²SCAN": 0.85, "HSE06": 0.74, "DD-PBE0": 0.45, "HISS": 0.56}, "that_level_with_the_lower_forms_one_hop_away_eV": {"r²SCAN": 0.95, "HSE06": 0.83, "DD-PBE0": 0.54, "HISS": 0.65}, "stable_charge_at_the_conduction_edge,_before_any_hop": {"r²SCAN": "+2", "HSE06": "+2", "DD-PBE0": "+2", "HISS": "+2"}, "those_methods_agree_on_it": true, "repeats": [{"method": "r²SCAN in VASP 6.6.1, with its usual PAW potentials (In_d, Ti_sv, O and H), at 600 eV and at the same k-point and structures. Where a filled level lies within 0.5 eV of the conduction edge, the lower of a singlet and a triplet is taken. A charged cell's PBEsol start warns of BRMIX, as it begins from neutral atoms. The gases, the alignment, the gap and the edge are VASP's own, the last two from a run at Γ alone.", "cell's_gap_eV": 1.6, "formation_energy_by_charge_eV": {"+2": 2.25, "0": 3.88}, "level_(+2/0)_from_the_conduction_edge_eV": 0.82}], "notes": ["Adding this defect and undoing it lowered the cell by 0.22 eV in r²SCAN, so the search began again from the lower cell, in which the chosen O may have moved, and all values are counted from that.", "At charge +2, relaxing in HSE06 led to another structure, with a move of 0.5 Å, so that has no value.", "At charge 0, relaxing in HSE06 led to another structure, with a move of 0.5 Å, so that has no value.", "At charge 0, r²SCAN's search found a way under 0.2 eV high on which it gives electrons to the conduction band."], "note_on_the_runs": "A run of rough relaxations has up to four, with the time of all and the steps of the longest.", "run_times": ["rough r²SCAN relaxations of a search, in our DFT code, 57 runs (154 to 155 atoms): 56 to 2,500 s each on 4 vCPUs (AMD EPYC, AMD EPYC 9755, Intel Xeon).", "relaxations with a learned potential, and not DFT, 3 runs (154 atoms): 7 to 11 s each on one shared H100.", "r²SCAN relaxation and single point, in our DFT code, 4 runs (154 to 155 atoms): 218 to 542 s each on 8 vCPUs (AMD EPYC, AMD EPYC 9755).", "single points in HSE06, DD-PBE0, HISS, with the search for lower states, in our DFT code, 3 runs (154 to 155 atoms): 45 to 60 s each on one H100.", "HSE06 relaxation and single point, in our DFT code, 3 runs (154 to 155 atoms): 22 to 31 s each on one H100.", "the molecule O₂ in each method, in our DFT code (2 atoms): 331 s on 8 vCPUs (AMD EPYC 9755).", "r²SCAN force constants by finite differences, in our DFT code (155 atoms): 172 s on 8 vCPUs (AMD EPYC).", "single points in r²SCAN, HSE06, DD-PBE0, HISS, with the search for lower states, in our DFT code (155 atoms): 118 s on one H100.", "single points in HSE06, with the search for lower states, in our DFT code (155 atoms): 35 s on one H100."]}